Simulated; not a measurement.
{"formula": "YMgRhIn3", "space_group": "Pmma", "property": "optical response and colour of a metal", "method": {"name": "r²SCAN", "program": "dft", "known_error": "In our tests on 21 metals, its reflectance near 633 nm missed the measured one by 4 percentage points in the median, but by 19 to 28 in copper, TiN and AuAl₂, and in an earlier test by 38 in VN."}, "notes": ["The spectrum is that of independent particles, without local fields or spin–orbit coupling. The free electrons' damping isn't calculated, but taken as 0.1 eV. The transitions between bands are smeared by 0.1 eV, and their lifetimes, which would smooth peaks and dips, are left out.", "A reflectance is a flat surface's at normal incidence, and the colour is that of its mirror reflection in daylight. They and ε are means over polarisations. The film is free-standing and has that mean ε, and the sunlight is AM1.5G. The sphere is far smaller than the wavelength, and a value for a range is a mean over photon energy.", "The lowest plasmon is taken as the first energy at which ε₁ rises through zero with an ε₂ under 2, or under 5 if that zero is sharp. The strongest peak of energy loss can lie far higher. Over 8 eV ε₁ often grazes zero, so the plasmon can be many eV wide, and another zero could have counted. Its energy hasn't been tested against measurement."], "values": {"unscreened_plasma_energy_of_free_electrons_eV": 3.86, "least_unscreened_plasma_energy_over_polarisations_eV": 3.66, "polarisation_of_plasmon_and_onset": "none, as they are those of the mean ε", "lowest_plasmon_eV": 12.71, "interband_onset_eV": null, "reflectance_percent": {"450 nm": 56, "550 nm": 62, "633 nm": 60, "650 nm": 59}, "permittivity_at_633_nm": {"ε1": 1.5, "ε2": 31}, "interband_ε2": {"0.5 eV": 25, "0.75 eV": 23, "1 eV": 16, "1.25 eV": 29, "1.5 eV": 32, "2 eV": 30, "3 eV": 13, "5 eV": 6.7}, "colour_CIELAB": {"L*": 82, "a*": -2, "b*": 4, "C*": 5}, "sunlight_absorbed_by_an_opaque_piece_percent": 43, "daylight_through_a_10_nm_film_percent": 17, "width_of_hyperbolic_range_eV": 0.0, "absorption_of_a_small_sphere_in_water_um2_per_um3": {"400 to 700 nm": 14, "700 to 1350 nm": 3.9}, "mean_interband_ε2_from_800_to_2500_nm": 25}, "structure": {"cell": {"a": 8.371, "b": 4.255, "c": 7.295}, "sites": [["Y", "2e", 0.25, 0, 0.3987], ["Mg", "2a", 0, 0, 0], ["Rh", "2e", 0.25, 0, 0.7931], ["In", "2f", 0.25, 0.5, 0.0588], ["In", "4j", 0.056, 0.5, 0.6909]], "relaxed_in": "r²SCAN", "starting_structure": "a calculated one, made by putting other elements into a structure from the Materials Project or the Crystallography Open Database and relaxing it with the learned potential PET-OMat"}, "ground_state": {"method": "r²SCAN", "program": "dft", "energy_above_hull_meV_per_atom": 0, "magnetic_order": "none"}, "notes_on_the_results": {"notes": ["The free electrons' plasma energy is 3.86 eV (3.9 along a, 4.0 along b and 3.7 along c). The mean ε₁ first rises through zero at 0.83 eV, but with an ε₂ of 23 that is too damped to count as a plasmon. The lowest zero that is sharp, or has little loss, is the plasmon at 12.71 eV.", "Up to 8 eV, the mean ε₂ of the transitions between bands has a local peak of 33 at 1.6 eV. It is already over 1 at 0.3 eV, the lowest energy that is looked at, so no onset is given. A clear window, in which it stays under 1 just above the plasmon, is looked for only where the plasmon lies under 5 eV.", "At 633 nm, by axis, ε is 3.9 + 28i along a, 3.7 + 33i along b and −3.2 + 32i along c. Depending on the polarisation, it reflects 57% along a, 60% along b and 62% along c, a contrast of 6 points by the unrounded values.", "The absorption of a small sphere of it in water has no strong, clear peak between 0.5 and 5 eV, but rises to 78 μm² per μm³ by 5 eV. The sphere's plasmon needs ε₁ near −3.5 and a small ε₂.", "From 1.66 eV to 2.10 eV, ε₁ is negative for one polarisation and positive for another, and that is the widest of several such stretches. But to count as hyperbolic it has to be larger in size than ε₂ in both, and no such range is 0.05 eV wide. Within that stretch it comes nearest at 2.00 eV, where ε is 3.3 + 28i along a, 1.7 + 32i along b and −3.9 + 31i along c."]}, "run_times": {"this_property": ["r²SCAN single point with independent-particle optics (12 atoms, 240 k-points, 120-point k-mesh for the optics, 172 bands, k·p interpolation between the k-points): 2.4 min on 4 vCPUs (AMD EPYC)."]}}